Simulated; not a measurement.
{"formula": "Ca3Ta3MoN8", "space_group": "R-3m", "property": "band gap", "method": {"name": "HSE06, without phonons or spin–orbit coupling", "program": "dft", "known_error": "In our tests HSE06 left no gap in two magnets that are measured to have one of about 1 eV or more."}, "notes": ["The calculation keeps the crystal's symmetry, so it could miss a gap that needs orbitals or charges to order, or atoms to pair.", "Spin–orbit coupling, which is left out, can open a gap in a partly filled 4d or 5d shell.", "The remaining notes are on the crystal's structure and ground state.", "r²SCAN can give a metal moments that are too large, or that the real one lacks, and can choose the wrong order."], "values": {"band_gap_eV": 0.0}, "structure": {"cell": {"a": 6.238, "c": 16.745}, "sites": [["Ca", "9d", 0.5, 0, 0.5], ["Ta", "9e", 0.5, 0, 0], ["Mo", "3a", 0, 0, 0], ["N", "6c", 0, 0, 0.2625], ["N", "18h", 0.1644, 0.8356, 0.5994]], "relaxed_in": "r²SCAN", "starting_structure": "a calculated one from the Alexandria database"}, "ground_state": {"method": "r²SCAN", "program": "dft", "energy_above_hull_meV_per_atom": 91, "band_gap_eV": 0.0, "band_gap_with_spin_orbit_eV": 0.0, "magnetic_order": "antiferromagnetic"}, "run_times": {"this_property": ["HSE06 single point with band energies, 2 runs (30 atoms, 48 k-points, bands at 11 k-points, spin-polarised): 4.7 to 5.0 min each on 32 vCPUs (Intel Xeon).", "PBEsol+U single point, 4 runs (30 atoms, 8 k-points, spin-polarised): 23 to 49 s each on 4 vCPUs (Intel Xeon), summing to 2.2 min.", "PBEsol+U search for the lowest filling of the orbitals (30 atoms, 8 k-points, spin-polarised, light settings): 2.3 min on 4 vCPUs (Intel Xeon).", "Together these used 5.5 vCPU-hours."]}}